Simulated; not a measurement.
{"formula": "PbPd2Pa2S6", "space_group": "P-1", "property": "electric field gradients and quadrupole couplings", "method": {"name": "r²SCAN", "program": "dft", "known_error": "In our tests on 74 crystals, 83 quadrupole couplings of various elements lay typically 10% from the measured ones, and within 25% four times in five, though small ones can be far off."}, "notes": ["The gradients are for atoms at rest. Vzz is the tensor's principal value of largest size. A coupling is the size of eQVzz/h, for the isotope's tabulated quadrupole moment Q (Stone, IAEA, INDC(NDS)-0833, 2021). A site's number counts its element's sites in the structure's order. The gradients are calculated with harder PAW data than usual, which can change the gradients at elements other than Pa by about a tenth.", "Spin–orbit coupling is left out, which can move the gradients at and beside Pb and Pa. In our tests it moved some heavy elements' by next to nothing, and Bi's in Bi₂Se₃ by over half.", "The remaining notes are on the crystal's structure and ground state.", "Few compounds of Pa have been made, so a missing competing phase is likelier than usual.", "With spin–orbit coupling a gap in r²SCAN is usually too narrow, so it needn't be nearer the real one than the gap without."], "caution": "Some of these results are doubtful; see the notes after them.", "structure": {"cell": {"a": 6.986, "b": 7.012, "c": 7.353, "alpha": 62.64, "beta": 61.34, "gamma": 61.82}, "sites": [["Pb", "1a", 0, 0, 0], ["Pd", "2i", 0.4425, 0.7947, 0.6406], ["Pa", "2i", 0.3314, 0.3345, 0.0011], ["S", "2i", 0.0906, 0.7027, 0.7614], ["S", "2i", 0.2771, 0.5639, 0.2384], ["S", "2i", 0.4605, 0.0715, 0.7596]], "relaxed_in": "r²SCAN", "starting_structure": "a calculated one from the Alexandria database"}, "values": {"sites": {"Pb": {"Vzz_1e21_V_per_m2": 9.4, "asymmetry": 0.64}, "Pd": {"Vzz_1e21_V_per_m2": null}, "Pa": {"Vzz_1e21_V_per_m2": 13.4, "asymmetry": 0.56, "Vzz_axis": "at 47° to its shortest bond (to S)"}, "S1": {"Vzz_1e21_V_per_m2": 3.71, "asymmetry": 0.89, "isotope": "33S", "quadrupole_coupling_size_MHz": 6.23, "highest_NQR_line_MHz": 3.51}, "S2": {"Vzz_1e21_V_per_m2": 7.67, "asymmetry": 0.04, "isotope": "33S", "quadrupole_coupling_size_MHz": 12.9, "highest_NQR_line_MHz": 6.44}, "S3": {"Vzz_1e21_V_per_m2": -4.02, "asymmetry": 0.65, "isotope": "33S", "quadrupole_coupling_size_MHz": 6.75, "highest_NQR_line_MHz": 3.61}}}, "ground_state": {"method": "r²SCAN", "program": "dft", "energy_above_hull_meV_per_atom": 33, "magnetic_order": "none"}, "notes_on_the_results": {"notes": ["In 10²¹ V/m², Vzz comes out as +2.68 (asymmetry 0.34) at Pd. That isn't given as a value, since it's what is left of large parts that cancel, on which our codes have disagreed.", "Where the asymmetry is near 1, Vzz's sign and axis say little.", "The remaining notes are on the crystal's structure and ground state.", "Spin–orbit coupling narrows the gap in r²SCAN little, if at all. In our tests on such compounds of Pb, Bi or Po, that gap was typically 20 to 30% narrower than HSE06's, which may itself be too wide."]}, "run_times": {"this_property": ["r²SCAN single point with electric field gradients (11 atoms, 168 k-points, 800 eV cutoff): 90 s on 16 vCPUs (Intel Xeon)."]}}